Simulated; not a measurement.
{"formula": "CaMn3V4O12", "space_group": "C2/m", "property": "orbital make-up of the electronic states", "method": {"name": "r²SCAN+U (U = 1.7 eV on Mn and 1 eV on V), with Löwdin's projections of the states", "program": "our DFT code", "known_error": "In our tests on eleven compounds of Cr to Ni, VASP's U, which acts on other orbitals than our DFT code's, gave the d states 1 to 9 points more of the valence edge, in one made the lowest empty state another band's, and moved the d states' centre up by up to 0.4 eV and the anion's p down by up to 0.6 in the five where those were compared, while another choice of orbitals often changes a share by 10 to 60% of itself."}, "notes": ["Our DFT code projects the states on free atoms' orbitals, made orthogonal by Löwdin's method, and our own script averages over energy, so counts and shares are approximate.", "A shell's centre is the mean energy of the middle 80% of its filled states, over all its element's atoms, and its marks are the means around their 10% and 90% points. Its count includes its share of the bonds, so a formally empty shell has one too.", "What a shell has below the lowest energy that is counted, as in the 2s bands of N, O and F, is left out, so its count can be short.", "Energies are from the Fermi level, and states are counted down to −12 eV. A shell may have gaps between its marks, so its centre is a mean and needn't be a level. Weight in a distant band can pull a mark far out, and the centre too.", "The U lowers the filled states of the shell that it acts on and raises the empty ones, so these figures depend on its size.", "Densities of states are of both spins, and are converged to about 5%, except beside narrow peaks and in dips. Those at the Fermi level are averaged over about 0.1 eV, so beside a steep edge they take in its tail.", "The rest of the states lies in shells that aren't named, such as most elements' outer s, or in no orbital, as between the atoms. Most metals' empty p shells aren't projected on, so their neighbours' counts and shares take in part of that weight.", "The empty d shell of Ca is projected on for the shares, and not for the counts.", "The d shell of Ca is wide enough to take in part of the neighbours' states, so its weight at the Fermi level can be too high.", "The remaining notes are on the crystal's structure and ground state.", "r²SCAN+U can choose the wrong magnetic order, or give one to a crystal that really has none.", "With a U, an order of the d orbitals can distort a crystal far more than it really does."], "caution": "The crystal's structure or ground state is in some doubt; see the notes after the results.", "structure": {"cell": {"a": 10.417, "b": 7.455, "c": 7.36, "beta": 134.71}, "sites": [["Ca", "2a", 0, 0, 0], ["Mn", "2b", 0, 0.5, 0], ["Mn", "2c", 0, 0, 0.5], ["Mn", "2d", 0, 0.5, 0.5], ["V", "4e", 0.25, 0.25, 0], ["V", "4f", 0.25, 0.25, 0.5], ["O", "4i", 0.3083, 0, 0.129], ["O", "4i", 0.3106, 0, 0.4937], ["O", "8j", 0.0026, 0.1786, 0.3067], ["O", "8j", 0.1824, 0.3032, 0.1745]], "relaxed_in": "r²SCAN+U (U = 1.7 eV on Mn and 1 eV on V)", "starting_structure": "a calculated one from the Materials Project"}, "values": {"filled_shells": {"Mn 3d": {"electrons_per_atom": 5.0, "centre_eV": -4.82, "lower_mark_eV": -6.9, "upper_mark_eV": -2.7}, "V 3d": {"electrons_per_atom": 3.1, "centre_eV": -3.52, "lower_mark_eV": -6.8, "upper_mark_eV": -0.4}, "O 2p": {"electrons_per_atom": 5.0, "centre_eV": -4.81, "lower_mark_eV": -6.9, "upper_mark_eV": -2.8}}, "states_at_the_fermi_level_per_eV_per_atom": 0.049, "mean_states_per_eV_per_atom_in_ranges_from_the_fermi_level": {"−1.5 to 0 eV": 0.22, "−0.3 to 0 eV": 0.16, "0 to 0.3 eV": 0.15, "0 to 1.5 eV": 0.27}, "shares_at_the_fermi_level_percent": {"V 3d": 71, "O 2p": 22, "Mn 3d": 4, "the rest": 3}, "states_at_the_fermi_level_per_eV_per_atom_of_its_element": {"Ca 3d": 0.005, "Mn 3d": 0.012, "V 3d": 0.17, "O 2p": 0.018}}, "ground_state": {"method": "r²SCAN+U", "program": "our DFT code", "energy_above_hull_meV_per_atom": 25, "magnetic_order": "ferromagnetic", "kind_of_order_is_decided_in_this_method": false}, "notes_on_the_results": {"notes": ["Within 1.5 eV of the Fermi level the density of states, per eV and atom and averaged over about 0.1 eV, is highest (0.50) at +0.85 eV. It stays above half of that from +0.58 to +1.23 eV. Within 1.5 eV of the Fermi level it is lowest (0.049) at the Fermi level.", "The remaining notes are on the crystal's structure and ground state.", "The crystal's relaxation began in space group Im-3 with 20 atoms in the primitive cell, and didn't keep that symmetry.", "The electrons with a U may settle in several states, and this is the lowest that a search found in this cell.", "The crystal comes out as a metal with its U, which suits insulators: a U favours moments, and an order of charges or orbitals that would open a gap can be missed."]}, "run_times": {"this_property": ["Our DFT code, r²SCAN+U single point with density of states, 2 runs (20 atoms, 7×7×7 k-mesh, 13×13×13 k-mesh for the density of states, spin-polarised): 2.9 to 3.0 min each on 16 vCPUs (AMD EPYC).", "Of these, the runs added for the analysis of the shells (methods run: r²SCAN+U) used 49 vCPU-minutes.", "Of these, the runs added for the analysis of the Fermi level (methods run: r²SCAN+U) used 47 vCPU-minutes.", "A calculation may also rest on runs that weren't added for it."]}}